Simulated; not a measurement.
{"formula": "FeV(P2O7)2", "space_group": "P1", "property": "refractive index and optical absorption", "method": {"name": "r²SCAN+U by independent particles, moved to HSE06's gap, without excitons, local fields, phonons or spin–orbit coupling", "program": "dft", "known_error": "We have no test on magnets, and in our tests on 54 other crystals with direct gaps over 1.2 eV, it missed the refractive index measured below the gap by 3% on average."}, "notes": ["In a magnet one shift for all transitions is crude, and those within an ion's own shell, which colour many such crystals, are missing.", "The onsets share the error of HSE06's gap. In our tests on 44 magnetic insulators of 3d metals, HSE06 missed the measured gap, mostly an edge of absorption, by 0.7 eV on average, and was usually too wide.", "The remaining notes are on the crystal's structure and ground state.", "In our tests on oxides, the gap in r²SCAN with a U missed measured ones by 0.5 eV on average, and was about as often too wide as too narrow.", "r²SCAN+U can choose the wrong magnetic order, or give one to a crystal that really has none."], "structure": {"cell": {"a": 4.811, "b": 6.958, "c": 7.948, "alpha": 89.51, "beta": 89.06, "gamma": 74.05}, "sites": [["Fe", "1a", -0.0037, 0.0012, 0.0007], ["V", "1a", 0.4274, 0.5402, 0.4986], ["P", "1a", 0.4546, 0.1588, 0.76], ["P", "1a", 0.6017, 0.7633, 0.1792], ["P", "1a", 0.8202, 0.7726, 0.6864], ["P", "1a", 0.9845, 0.3775, 0.2637], ["O", "1a", 0.0748, 0.1876, 0.168], ["O", "1a", 0.0661, 0.7096, 0.5561], ["O", "1a", 0.1824, 0.1034, 0.8024], ["O", "1a", 0.2477, 0.4401, 0.3229], ["O", "1a", 0.3655, 0.8015, 0.0536], ["O", "1a", 0.386, 0.3458, 0.6434], ["O", "1a", 0.4827, 0.7369, 0.3594], ["O", "1a", 0.6153, 0.6388, 0.6695], ["O", "1a", 0.6453, 0.9923, 0.6321], ["O", "1a", 0.6335, 0.183, 0.9068], ["O", "1a", 0.782, 0.3752, 0.4165], ["O", "1a", 0.781, 0.9078, 0.1866], ["O", "1a", 0.8077, 0.5438, 0.1395], ["O", "1a", 0.9242, 0.7759, 0.8615]], "relaxed_in": "r²SCAN+U (U = 2.5 eV on Fe and 1 eV on V)", "starting_structure": "a calculated one from the Materials Project"}, "values": {"refractive_index_at_long_wavelengths": 1.95, "electronic_permittivity": 3.82, "refractive_index_at_589_nm": 2.16, "refractive_index_at_589_nm_by_polarisation": {"at 38° from b": 2.02, "at 24° from a": 2.09, "at 40° from c": 2.35}, "birefringence_at_long_wavelengths": 0.18, "birefringence_at_589_nm": 0.334, "abbe_number": null, "onset_of_direct_absorption_at_1_per_μm_eV": 2.35, "onset_above_band_gap_eV": 0.02, "onset_of_direct_absorption_at_10_per_μm_eV": 2.71, "direct_absorption_at_589_nm_per_μm": 0, "efficiency_of_an_ideal_solar_cell_0.5_μm_thick_by_direct_absorption_percent": 13.9}, "ground_state": {"method": "r²SCAN+U", "program": "dft", "energy_above_hull_meV_per_atom": 27, "magnetic_order": "antiferromagnetic"}, "notes_on_the_results": {"notes": ["Every transition is moved up by 0.94 eV, which makes the least direct gap 2.34 eV, as in HSE06. That is also its band gap, to within 0.02 eV.", "The transition across r²SCAN+U's least direct gap is weak: its Kane energy 2|p|²/m is 0.03 eV, as a mean over polarisations. No transition at that point up to 3.0 eV higher has a mean Kane energy of 1 eV.", "Some polarisation reaches 1 per μm at 2.34 eV, and at 2.64 eV all of them do, a spread of 0.30 eV. The first polarisation lies at 44° from b and the last at 51° from b, 86° apart. In between, the strongest absorption falls back to 1.8 per μm, at 2.52 eV.", "Up to 9 eV, the mean ε₂, smoothed, has peaks of 3.8 at 3.3 eV and 2.5 at 4.6 eV.", "The mean index rises by 0.3488 from 656 to 486 nm, for an Abbe number of 3.3, which doesn't count, since the crystal absorbs at or near those wavelengths.", "Sunlight (AM1.5G) offers 8.6 mA/cm² above the band gap of 2.33 eV, of which a film 500 nm thick on a mirror, with no reflection at its front, absorbs 7.5. With only the radiative loss of a perfect absorber with that gap, a film's efficiency would be 13.9%."]}, "run_times": {"this_property": ["HSE06 single point with band energies (40 atoms, 18 k-points, bands at 10 k-points, spin-polarised): 2.7 min on 32 vCPUs (AMD EPYC).", "r²SCAN+U single point with independent-particle optics, 2 runs (40 atoms, 80 k-points, spin-polarised): 2.5 min (1 k-point for the optics, 71 empty bands) and 61 min (133 empty bands) on 16 vCPUs (AMD EPYC).", "Together these used 18 vCPU-hours."]}}